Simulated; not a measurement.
{"formula": "C22H42", "space_group": "P-1", "property": "band gap", "method": {"name": "HSE06, without phonons or spin–orbit coupling, but for the values that name the coupling", "program": "dft", "known_error": "In our tests on crystals of molecules or rare-gas atoms, HSE06's gap was 2 to 4.6 eV narrower than our G₀W₀'s and 3.8 narrower than one measured band gap, though 0.3 above one edge of absorption."}, "notes": ["HSE06's band edges were sought on its k-mesh, at points where the ground state's bands lie at or near their edges, and where its own levels pointed to a narrower gap. So a place that symmetry doesn't fix is usually taken from those bands, and is only rough.", "Coordinates of k are in the reciprocal axes of the conventional cell."], "values": {"band_gap_eV": 5.75, "gap_type": "indirect", "valence_top_at": "zone-boundary point k = (0, 0.5, 0.5)", "conduction_bottom_at": "zone-boundary point k = (0.5, 0.5, 0.5)", "least_direct_gap_eV": 5.87, "least_direct_gap_at": "near k = (0.13, 0.24, 0.34)", "band_gap_with_spin_orbit_eV": 5.75}, "structure": {"cell": {"a": 6.072, "b": 8.08, "c": 10.425, "alpha": 87.68, "beta": 87.51, "gamma": 68.33}, "sites": [["C", "2i", 0.0145, 0.2264, 0.3003], ["C", "2i", 0.0152, 0.9213, 0.2514], ["C", "2i", 0.0448, 0.2811, 0.4161], ["C", "2i", 0.0817, 0.5512, 0.5119], ["C", "2i", 0.1389, 0.4709, 0.8109], ["C", "2i", 0.1695, 0.0346, 0.262], ["C", "2i", 0.1788, 0.6476, 0.7889], ["C", "2i", 0.1866, 0.709, 0.926], ["C", "2i", 0.3134, 0.0305, 0.1357], ["C", "2i", 0.3528, 0.9357, 0.3631], ["C", "2i", 0.4244, 0.617, 0.7262], ["H", "2i", 0.0378, 0.5022, 0.146], ["H", "2i", 0.064, 0.0923, 0.6546], ["H", "2i", 0.0351, 0.7089, 0.9856], ["H", "2i", 0.128, 0.0245, 0.8157], ["H", "2i", 0.1262, 0.7879, 0.22], ["H", "2i", 0.1531, 0.3969, 0.7242], ["H", "2i", 0.1394, 0.5895, 0.418], ["H", "2i", 0.1863, 0.1892, 0.4728], ["H", "2i", 0.2069, 0.0576, 0.0509], ["H", "2i", 0.2419, 0.4607, 0.5566], ["H", "2i", 0.2009, 0.8386, 0.9307], ["H", "2i", 0.2698, 0.9225, 0.4561], ["H", "2i", 0.2683, 0.3845, 0.8782], ["H", "2i", 0.3445, 0.6126, 0.9703], ["H", "2i", 0.4003, 0.1273, 0.1362], ["H", "2i", 0.4426, 0.5692, 0.6288], ["H", "2i", 0.4515, 0.8984, 0.1253], ["H", "2i", 0.4521, 0.8012, 0.3297], ["H", "2i", 0.4797, 0, 0.3763], ["H", "2i", 0.4582, 0.7409, 0.7211], ["H", "2i", 0.4364, 0.4801, 0.2167]], "relaxed_in": "r²SCAN+rVV10", "starting_structure": "a measured one from the Crystallography Open Database"}, "ground_state": {"method": "r²SCAN+rVV10", "program": "dft", "energy_above_hull_meV_per_atom": 84, "band_gap_eV": 4.79, "magnetic_order": "none"}, "notes_on_the_results": {"notes": ["Spin–orbit coupling doesn't change the gap in r²SCAN on this structure, and so is taken not to change HSE06's.", "The remaining notes are on the crystal's structure and ground state.", "Its volume ends 7% smaller than in the measured structure from which it began. The calculation leaves out thermal and zero-point expansion."]}, "run_times": {"this_property": ["HSE06 single point with band energies (64 atoms, 12 k-points, bands at 8 k-points): 27 s on 16 vCPUs (AMD EPYC).", "r²SCAN single point, 2 runs (64 atoms): 8 s (24 k-points) and 12 s (90 k-points) on 16 vCPUs (AMD EPYC).", "r²SCAN single point with band energies, 3 runs (64 atoms, 24 k-points): from 10 s (bands at 30 k-points) to 22 s (bands at 82 k-points) on 16 vCPUs (AMD EPYC), summing to 46 s.", "r²SCAN+SOC single point with band energies (64 atoms, 24 k-points, with a search for the band edges over many further k-points): 19 s on 16 vCPUs (AMD EPYC).", "Together these used 30 vCPU-minutes.", "Of these, the runs added for a study of the band edges with spin–orbit coupling (methods run: r²SCAN, r²SCAN+SOC) used 23 vCPU-minutes.", "A calculation may also rest on runs that weren't added for it."]}}